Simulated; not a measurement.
{"material": "amorphous SiO₂/largely crystalline HfO₂ with an oxide layer of 75% Y and 25% Mo", "family": "dipole layers between amorphous silica and largely crystalline hafnia", "design": {"dopant": "Y", "codopant": "Mo", "share": 25}, "added_cations_1e14_per_cm2": {"Mo": 1.81, "Y": 5.44}, "method": "Learned potentials made this structure. NEP89 quenched the two films, and PET-MAD relaxed them, and then, with every mass set to 25 u, melted the middle of the stack at 5000 K, held it at 3200 K for 4.5 ps, cooled it to 1400 K in 9 ps and then to 100 K, and relaxed it. r²SCAN at 500 eV (PAW, Γ point, dipole correction) then relaxed it for up to 12 steps, towards 0.12 eV/Å. Atoms tagged 0 stayed where the potentials put them, and those tagged 2 moved as one body. The undoped stacks' and crystalline oxides' values were calculated beforehand in the DFT code, with the same PAW files. A threshold shift is the vacuum step of a blank, which is the same stack with a layer of HfO₂, less this stack's.", "check_against_measurements": "This method missed its check: for six elements, differences between mean shifts were 0.32 V off, where 0.25 was allowed and predicting no change gives 0.44. That supports a large change's direction, and not its size. The other quantities are unchecked. No measured shift was compared for Mo. Measured with Y alone, in other stacks: −0.14 V for 0.1 nm of its oxide, and −0.22 V for 0.7 nm (Zheng et al., IEEE Transactions on Electron Devices, 2022).", "limits": "There is no silicon channel, gate metal or fixed charge, and the layer was put at the interface by hand. The potentials have no explicit long-range electrostatics. PET-MAD's energies favour large dipoles more than r²SCAN's do, so it probably exaggerates differences between layers. The slab's free faces can set its gap. The melt's height is fixed by an assumed volume for each oxide, which the added thickness mostly repeats.", "note": "This is one small glass. Its step scatters from glass to glass by 0.6 to 1.2 V, depending on the layer, so only the mean of many is a prediction. A state's shares are as the DFT code divides it among the atoms, and another division would give other shares.", "zero_of_the_shifts": "The blank only adds HfO₂ to HfO₂, which should shift nothing, yet its vacuum step lies 0.26 ± 0.05 V from that of the stack with no layer, for an unknown cause. So the zero of these shifts is unsure by about that much, and those from the blank were mostly more negative than the measured ones.", "threshold_shift_of_all_cells_V": {"mean": -0.419, "standard_error": 0.08, "cells": 128, "mean_from_the_stack_with_no_layer": -0.154}, "r2SCAN": {"vacuum_step_hafnia_less_silica_eV": -1.432, "slab_gap_eV": 2.152, "highest_filled_state_shares": {"O": 0.95, "Si": 0.04, "Hf": 0.0, "Y": 0.01, "Mo": 0.0}, "lowest_empty_state_shares": {"O": 0.37, "Si": 0.01, "Hf": 0.02, "Y": 0.01, "Mo": 0.59}, "threshold_shift_V": -0.245, "largest_force_left_eV_per_angstrom": 1.986, "dopants": {"Mo": {"effective_coordination_number": 4.59, "oxygen_bond_angstrom": 1.828, "share_of_its_oxygens_on_Si": 0.2, "share_of_its_oxygens_on_Hf": 0.5}, "Y": {"effective_coordination_number": 5.78, "oxygen_bond_angstrom": 2.282, "share_of_its_oxygens_on_Si": 0.29, "share_of_its_oxygens_on_Hf": 0.61}}, "Si_O_Si_bridges": 42, "oxygens_on_one_Si": 12, "O_O_bonds": 0}, "structure_from_the_learned_potentials": {"cell_angstrom": [10.5, 10.5, 30.0], "elements": "O O O O Si O O Si Si Si O O Si O O O O Si Si O O O O O Si Si O Si O O O O O Si Si Si O Si Si Si Si O O O O O O Si O O O O O O O O O O Si Si Si O O Si O O Si O O O Si O O O Hf O O Hf O O O Hf O O Hf O Hf Hf O O O O Hf Hf Hf O O O Hf Hf O O O O O O O Hf Hf Hf Hf O O Hf Hf O O O O Hf O O Hf Hf O Hf O Hf O O O Hf O O O O O O Hf O O O O O O O Y O Mo Y O O Y Mo O O O Y Y O O O O O O O Y", "tags": "01001011111001110110111010011010100000000111001001101010000100000110111021211212122221222112111221122222221111111222111112112112121212122222121111111111111111111111111", "positions_angstrom": [[6.782, 2.084, 7.673], [9.212, 8.437, 10.931], [2.41, 1.189, 8.47], [6.141, 0.869, 5.433], [1.141, 6.353, 12.339], [6.708, 7.78, 6.702], [4.922, 8.009, 12.137], [9.945, 0.78, 13.99], [10.026, 5.032, 9.982], [4.036, 6.696, 11.818], [1.204, 1.366, 10.782], [4.824, 8.987, 5.554], [7.979, 6.825, 7.12], [2.483, 7.142, 11.826], [4.468, 5.91, 10.409], [0.638, 5.719, 10.921], [10.348, 5.186, 8.355], [2.306, 0.543, 9.94], [8.247, 7.42, 10.02], [9.706, 1.882, 8.076], [3.683, 0.843, 10.75], [4.375, 5.813, 13.154], [8.636, 5.84, 10.329], [5.014, 4.557, 7.87], [9.294, 8.39, 12.584], [10.426, 5.354, 6.74], [1.465, 5.712, 6.288], [10.266, 2.011, 11.176], [2.06, 9.47, 9.575], [2.702, 5.34, 8.566], [9.983, 3.474, 10.525], [10.083, 3.88, 6.183], [10.082, 1.896, 12.78], [9.359, 0.531, 8.91], [7.016, 2.098, 6.06], [4.957, 0.007, 6.162], [5.346, 5.989, 5.612], [6.513, 0.741, 8.53], [1.21, 9.049, 8.194], [5.143, 7.518, 6.221], [9.977, 2.309, 6.529], [6.774, 7.969, 10.266], [0.868, 0.44, 14.696], [6.526, 8.252, 18.212], [9.336, 6.486, 6.244], [7.905, 10.429, 8.549], [0.022, 7.416, 12.946], [2.366, 6.455, 7.439], [0.948, 1.643, 6.194], [7.767, 7.964, 12.992], [6.034, 1.181, 10.013], [7.331, 5.355, 7.309], [3.446, 0.226, 14.595], [8.602, 1.874, 5.72], [4.137, 3.351, 9.83], [1.222, 7.476, 7.984], [6.362, 3.542, 5.66], [3.753, 7.246, 7.085], [2.174, 0.802, 6.874], [5.029, 10.453, 14.913], [5.979, 4.816, 6.59], [10.334, 9.829, 8.469], [5.356, 10.391, 7.759], [4.13, 4.898, 9.187], [1.809, 9.721, 6.846], [1.521, 5.33, 13.497], [4.743, 2.068, 10.588], [3.577, 0.885, 6.054], [9.228, 0.963, 10.463], [5.958, 0.895, 13.882], [2.137, 10.289, 15.457], [8.545, 7.534, 8.44], [7.64, 5.507, 22.74], [4.028, 1.482, 18.727], [2.389, 6.626, 23.037], [2.356, 6.847, 20.983], [5.168, 0.515, 16.453], [9.391, 1.375, 23.038], [2.023, 5.984, 16.634], [7.638, 8.034, 22.548], [3.098, 3.618, 16.726], [4.139, 4.043, 24.137], [4.13, 2.786, 22.554], [5.889, 7.999, 24.5], [2.388, 1.378, 23.038], [7.449, 10.181, 20.045], [5.891, 6.625, 23.032], [4.138, 9.292, 24.135], [2.392, 5.192, 24.567], [2.071, 8.667, 15.589], [0.604, 6.324, 18.76], [0.636, 8.033, 22.55], [9.441, 4.913, 18.61], [4.768, 2.537, 17.087], [4.068, 2.758, 20.396], [5.892, 5.191, 24.56], [0.637, 2.784, 22.556], [9.38, 6.664, 20.946], [8.107, 2.414, 16.667], [5.89, 1.375, 23.036], [9.39, 2.748, 24.508], [2.386, 8.0, 24.506], [5.889, 10.439, 24.563], [2.39, 10.441, 24.564], [4.138, 0.26, 22.744], [7.638, 2.783, 22.552], [1.856, 8.676, 19.007], [0.668, 2.768, 20.292], [7.709, 2.861, 20.234], [2.487, 0.145, 18.995], [4.028, 7.683, 20.3], [4.206, 9.558, 19.692], [7.395, 4.562, 19.291], [0.639, 9.288, 24.135], [7.64, 9.288, 24.133], [9.39, 10.438, 24.565], [6.533, 2.122, 18.138], [2.521, 1.438, 20.846], [8.371, 6.723, 18.256], [9.227, 0.27, 19.304], [0.681, 0.951, 19.227], [7.64, 0.258, 22.746], [1.449, 7.737, 17.213], [2.512, 4.787, 18.285], [9.388, 7.996, 24.503], [0.547, 7.558, 20.375], [9.338, 1.493, 20.948], [7.641, 4.041, 24.133], [5.915, 2.019, 20.856], [9.388, 5.19, 24.562], [5.212, 5.87, 15.98], [0.64, 4.04, 24.139], [3.792, 6.534, 18.668], [5.888, 2.751, 24.504], [5.35, 2.583, 11.982], [0.64, 0.257, 22.745], [0.641, 5.505, 22.746], [2.388, 2.75, 24.51], [9.391, 6.624, 23.033], [4.131, 8.035, 22.55], [9.736, 8.884, 19.626], [4.138, 5.509, 22.745], [8.77, 4.222, 16.842], [2.421, 3.972, 20.264], [7.646, 7.714, 15.696], [8.973, 1.406, 15.135], [5.916, 10.439, 18.556], [8.89, 2.164, 18.561], [5.755, 2.866, 13.783], [6.447, 9.329, 11.812], [5.49, 8.966, 14.651], [9.551, 3.968, 20.444], [6.035, 6.935, 14.196], [8.264, 8.268, 17.172], [4.152, 3.218, 14.34], [4.586, 3.994, 18.731], [2.252, 0.248, 17.026], [3.12, 5.144, 14.909], [5.88, 5.883, 18.04], [8.211, 10.127, 17.45], [9.444, 9.899, 13.232], [6.772, 4.23, 13.568], [5.794, 6.896, 20.769], [10.05, 8.204, 16.835], [6.313, 2.846, 15.719], [0.707, 3.761, 18.454], [7.699, 7.966, 20.331]]}, "structure_after_r2SCAN": {"cell_angstrom": [10.5, 10.5, 30.0], "elements": "O O O O Si O O Si Si Si O O Si O O O O Si Si O O O O O Si Si O Si O O O O O Si Si Si O Si Si Si Si O O O O O O Si O O O O O O O O O O Si Si Si O O Si O O Si O O O Si O O O Hf O O Hf O O O Hf O O Hf O Hf Hf O O O O Hf Hf Hf O O O Hf Hf O O O O O O O Hf Hf Hf Hf O O Hf Hf O O O O Hf O O Hf Hf O Hf O Hf O O O Hf O O O O O O Hf O O O O O O O Y O Mo Y O O Y Mo O O O Y Y O O O O O O O Y", "tags": "01001011111001110110111010011010100000000111001001101010000100000110111021211212122221222112111221122222221111111222111112112112121212122222121111111111111111111111111", "positions_angstrom": [[6.782, 2.084, 7.673], [9.443, 8.374, 10.865], [2.41, 1.189, 8.47], [6.141, 0.869, 5.433], [1.278, 6.235, 12.27], [6.708, 7.78, 6.702], [5.208, 7.636, 12.333], [10.263, 0.654, 13.855], [10.053, 5.046, 9.971], [4.218, 6.466, 11.866], [1.221, 1.365, 10.727], [4.824, 8.987, 5.554], [7.979, 6.825, 7.12], [2.689, 6.958, 11.864], [4.609, 5.857, 10.381], [0.73, 5.727, 10.827], [10.348, 5.186, 8.355], [2.321, 0.52, 9.922], [8.331, 7.453, 10.032], [9.706, 1.882, 8.076], [3.682, 0.826, 10.742], [4.508, 5.423, 13.097], [8.674, 5.856, 10.343], [5.014, 4.557, 7.87], [9.515, 8.281, 12.508], [10.426, 5.354, 6.74], [1.465, 5.712, 6.288], [10.3, 2.018, 11.129], [2.073, 9.449, 9.57], [2.702, 5.34, 8.566], [10.004, 3.493, 10.532], [10.083, 3.88, 6.183], [10.19, 1.85, 12.731], [9.359, 0.531, 8.91], [7.016, 2.098, 6.06], [4.957, 0.007, 6.162], [5.346, 5.989, 5.612], [6.513, 0.741, 8.53], [1.21, 9.049, 8.194], [5.143, 7.518, 6.221], [9.977, 2.309, 6.529], [6.921, 8.111, 10.35], [1.281, 0.264, 14.301], [6.92, 8.182, 17.846], [9.336, 6.486, 6.244], [7.905, 10.429, 8.549], [0.26, 7.355, 12.898], [2.366, 6.455, 7.439], [0.948, 1.643, 6.194], [8.046, 7.724, 12.918], [6.017, 1.246, 9.976], [7.331, 5.355, 7.309], [3.83, -0.104, 14.208], [8.602, 1.874, 5.72], [4.052, 3.342, 9.798], [1.222, 7.476, 7.984], [6.362, 3.542, 5.66], [3.753, 7.246, 7.085], [2.174, 0.802, 6.874], [5.416, 10.369, 14.623], [5.979, 4.816, 6.59], [10.334, 9.829, 8.469], [5.356, 10.391, 7.759], [4.13, 4.898, 9.187], [1.809, 9.721, 6.846], [1.541, 5.079, 13.337], [4.705, 2.066, 10.526], [3.577, 0.885, 6.054], [9.234, 0.976, 10.458], [6.237, 0.797, 13.457], [2.477, 9.828, 14.894], [8.545, 7.534, 8.44], [8.113, 5.251, 22.336], [4.364, 1.417, 18.188], [2.861, 6.37, 22.633], [2.856, 6.624, 20.59], [5.48, 0.58, 16.074], [9.863, 1.118, 22.634], [2.595, 6.048, 16.373], [8.111, 7.777, 22.144], [3.286, 3.495, 16.596], [4.611, 3.786, 23.733], [4.603, 2.529, 22.15], [6.362, 7.742, 24.096], [2.861, 1.121, 22.634], [7.925, 10.147, 19.584], [6.363, 6.368, 22.628], [4.611, 9.035, 23.731], [2.864, 4.936, 24.162], [2.257, 8.227, 14.802], [1.09, 6.282, 18.373], [1.108, 7.776, 22.146], [9.876, 4.942, 18.553], [5.196, 2.69, 16.652], [4.497, 2.556, 19.973], [6.365, 4.934, 24.156], [1.11, 2.527, 22.152], [9.852, 6.424, 20.482], [8.594, 2.503, 16.434], [6.362, 1.119, 22.632], [9.862, 2.491, 24.104], [2.859, 7.743, 24.102], [6.362, 10.183, 24.159], [2.863, 10.185, 24.16], [4.611, 0.004, 22.34], [8.111, 2.526, 22.148], [2.347, 8.535, 18.812], [1.098, 2.581, 19.91], [8.163, 2.662, 19.934], [2.959, -0.02, 18.596], [4.488, 7.611, 19.933], [4.711, 9.496, 19.298], [7.815, 4.427, 19.163], [1.111, 9.032, 23.731], [8.112, 9.031, 23.729], [9.862, 10.181, 24.161], [6.937, 2.156, 17.705], [2.965, 1.183, 20.431], [8.783, 6.711, 18.092], [9.73, 0.117, 18.828], [1.172, 0.883, 18.633], [8.112, 0.002, 22.342], [1.918, 7.83, 16.819], [2.902, 4.798, 18.068], [9.861, 7.74, 24.099], [1.047, 7.426, 20.037], [9.886, 1.238, 20.545], [8.113, 3.785, 23.729], [6.333, 1.762, 20.428], [9.861, 4.934, 24.158], [5.733, 5.215, 15.871], [1.112, 3.783, 23.735], [4.32, 6.452, 18.351], [6.361, 2.494, 24.1], [5.269, 2.642, 11.922], [1.112, 0.0, 22.341], [1.114, 5.249, 22.342], [2.86, 2.493, 24.106], [9.864, 6.368, 22.629], [4.603, 7.779, 22.146], [10.248, 8.843, 19.505], [4.611, 5.253, 22.341], [9.149, 4.324, 16.74], [2.855, 3.758, 19.965], [8.011, 7.225, 15.467], [9.516, 1.296, 15.128], [6.365, 10.444, 18.121], [9.301, 2.039, 18.259], [6.065, 2.812, 13.571], [6.593, 9.202, 12.121], [6.051, 8.918, 14.447], [9.98, 3.742, 20.233], [6.365, 6.479, 14.066], [8.616, 8.09, 16.823], [4.546, 2.936, 14.502], [4.995, 3.91, 18.453], [2.572, -0.702, 16.614], [3.14, 4.768, 14.69], [6.389, 5.702, 17.903], [8.612, 9.951, 17.037], [9.6, 9.798, 13.177], [7.002, 4.217, 13.194], [6.263, 6.781, 20.358], [10.443, 8.093, 16.577], [6.922, 2.654, 15.242], [1.062, 3.767, 18.232], [8.158, 7.951, 19.976]]}, "run_times": ["melt and quench of 2 cells with the learned potential PET-MAD, 64 runs (167 atoms): 3,238 to 5,527 s each on 4 vCPUs (AMD EPYC, Intel Xeon).", "r²SCAN relaxation, 128 runs (167 atoms): 131 to 953 s each on 16 vCPUs (AMD EPYC, Intel Xeon).", "HSE06 single point, 4 runs (167 atoms): 482 to 805 s each on 16 vCPUs (AMD EPYC, Intel Xeon)."]}